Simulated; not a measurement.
{"formula": "Y3BeCrS7", "space_group": "P6_3", "property": "dielectric response", "method": {"name": "r²SCAN finite displacements for the vibrations and the Born charges, by forces and Berry phases, and HSE06 perturbation theory for the electronic permittivity, at 0 K, in its magnetic order", "program": "dft", "known_error": "In our tests of this method on magnetic insulators in which HSE06 gave a value, most of them with a U, the electronic permittivity was typically 5% from the measured one (12 crystals, whose mean errors reached 10%), and the static one typically 7% (15, many measured at room temperature, whose mean errors reached 21%)."}, "notes": ["Perturbation theory here doesn't take r²SCAN with spin, so the electronic permittivity is HSE06's, on the same structure.", "The indices and the reflectance, at normal incidence, hold well below the gap and above the vibrations, and the polarisability is by Clausius and Mossotti's relation. A single permittivity is a mean over directions, and the single index and the reflectance follow from the mean electronic permittivity. The principal indices are listed lowest first, and the birefringence is their spread.", "Tensors have x along a and y in the plane of a and b, and a Born tensor is that of the atom at its site's listed position, with a row for each direction of the field. An element's sites are numbered in the structure's order.", "The listed frequencies are harmonic, at Γ and transverse, with each degenerate set given once. Stability away from Γ wasn't calculated.", "The static permittivity is for a cell that keeps its shape, so it leaves out any part from a piezoelectric strain.", "The remaining notes are on the crystal's structure and ground state.", "r²SCAN can choose the wrong magnetic order, or give one to a crystal that really has none."], "caution": "Some of these results are doubtful; see the notes after them.", "values": {"static_permittivity": 14.9, "electronic_permittivity": 6.57, "ionic_permittivity": 8.35, "refractive_index": 2.56, "principal_refractive_indices": [2.532, 2.532, 2.626], "birefringence": 0.094, "reflectance_below_the_gap": 0.193, "electronic_polarisability_Å3_per_formula_unit": 37.2, "static_permittivity_tensor": [[15.0, 0, 0], [0, 15.0, 0], [0, 0, 14.8]], "electronic_permittivity_tensor": [[6.41, 0, 0], [0, 6.41, 0], [0, 0, 6.9]], "born_charges_e": [{"site": "Y", "mean": 3.99, "tensor": [[3.52, -0.21, 0.22], [-0.11, 4.82, 0.66], [0.25, 0.25, 3.63]]}, {"site": "Be", "mean": 1.68, "tensor": [[1.48, 0.03, 0], [-0.03, 1.48, 0], [0, 0, 2.09]]}, {"site": "Cr", "mean": 2.16, "tensor": [[1.36, -0.02, 0], [0.02, 1.36, 0], [0, 0, 3.76]]}, {"site": "S1", "mean": -2.32, "tensor": [[-2.23, 0.01, 0], [-0.01, -2.23, 0], [0, 0, -2.5]]}, {"site": "S2", "mean": -2.1, "tensor": [[-1.72, 0.01, 0.1], [-0.09, -1.97, -0.56], [0.02, -0.33, -2.62]]}, {"site": "S3", "mean": -2.39, "tensor": [[-2.6, 0.23, 0.46], [0.25, -2.45, -0.07], [0.45, -0.19, -2.13]]}], "infrared_active_frequencies_cm-1": [72, 98, 102, 112, 146, 162, 180, 193, 216, 225, 232, 239, 251, 267, 271, 301, 316, 332, 338, 353, 502, 531], "permittivity_that_each_adds": [0.0, 0.42, 0.09, 1.01, 0.29, 0.06, 2.7, 0.5, 0.27, 0.23, 0.33, 0.18, 0.06, 0.38, 0.72, 0.52, 0.03, 0.05, 0.07, 0.02, 0.25, 0.16], "other_optical_frequencies_cm-1": [84, 94, 105, 113, 136, 166, 182, 187, 188, 207, 222, 223, 231, 254, 257, 274, 287, 296, 303, 323, 334, 349, 521, 542], "highest_polar_longitudinal_frequency_cm-1": 555}, "structure": {"cell": {"a": 9.592, "c": 6.021}, "sites": [["Y", "6c", 0.1534, 0.3952, 0], ["Be", "2b", "1/3", "2/3", 0.4135], ["Cr", "2a", 0, 0, 0.3311], ["S", "2b", "1/3", "2/3", 0.7634], ["S", "6c", 0.0957, 0.2266, 0.5875], ["S", "6c", 0.1017, 0.5806, 0.279]], "relaxed_in": "r²SCAN", "starting_structure": "a calculated one from the Materials Project"}, "ground_state": {"method": "r²SCAN", "program": "dft", "energy_above_hull_meV_per_atom": 48, "magnetic_order": "antiferromagnetic"}, "notes_on_the_results": {"notes": ["Of the 8.35 that the ions add to the mean permittivity, 2.70 comes from the vibration at 180 cm⁻¹ (kinetic energy 57% S and 37% Y), 1.01 from that at 112 cm⁻¹ (71% Y, 16% S and 13% Cr) and 0.72 from that at 271 cm⁻¹ (51% Cr and 48% S). The lowest vibration that adds 0.1 or more is at 98 cm⁻¹ (50% S, 27% Cr and 22% Y), and adds 0.42. The polar vibrations' mean frequency, weighted by what each adds and taken over inverse squares, is 169 cm⁻¹.", "The lowest optical vibration's kinetic energy is 77% Y and 21% S, and the highest one's 89% Be and 10% S.", "Where the gap without exact exchange is narrow or closed, as it is here, HSE06's electronic permittivity can be far off.", "For comparison, the crystal was relaxed again and calculated wholly in PBEsol, with a U of 2.8 eV on Cr. Its volume there is 4.4% smaller. Its gap on the k-mesh is then 1.03 eV. That gives a mean electronic permittivity of 8.74 and a static one of 16.5, with the lowest vibration at 67 cm⁻¹. That relaxation, and any run in PBEsol with phonons or Berry phases, count in this record's times, but not in its values.", "The remaining notes are on the crystal's structure and ground state.", "Without a U, the gap in r²SCAN of a compound with moments on an open d shell can be several times too narrow."]}, "run_times": {"this_property": ["r²SCAN finite-difference Γ-point phonons with their ground state (24 atoms, 80 k-points, spin-polarised): 21 min on 16 vCPUs (AMD EPYC).", "r²SCAN single point with Berry-phase polarisation, 25 runs (24 atoms, 96 k-points, spin-polarised): 17 to 93 s each on 16 vCPUs (AMD EPYC), summing to 25 min.", "HSE06 single point (24 atoms, 36 k-points, spin-polarised): 1.8 min on 16 vCPUs (AMD EPYC).", "HSE06 DFPT permittivity and Born charges with their ground state (24 atoms, 36 k-points, further k-points of its own for the field's response, spin-polarised): 16 min on 32 vCPUs (AMD EPYC).", "PBEsol+U single point (24 atoms, 36 k-points, spin-polarised): 39 s on 4 vCPUs (AMD EPYC).", "PBEsol+U single point (24 atoms, 112 k-points, spin-polarised): 17 s on 16 vCPUs (AMD EPYC).", "PBEsol+U relaxation (24 atoms, 36 k-points, spin-polarised, 6 steps): 27 s on 16 vCPUs (AMD EPYC).", "PBEsol+U single point with band energies, 3 runs (24 atoms, 112 k-points, spin-polarised): from 16 s (bands at 4 k-points) to 33 s (bands at 59 k-points) on 16 vCPUs (AMD EPYC), summing to 73 s.", "PBEsol+U DFPT Γ-point phonons, permittivity and Born charges with their ground state (24 atoms, 96 k-points, further k-points of its own for the field's response, spin-polarised): 3.3 min on 16 vCPUs (AMD EPYC).", "Together these used 22 vCPU-hours."]}}